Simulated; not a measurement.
{"step": "MoCl5* + B* → MoCl4* + BCl*", "covered_by": "B*, 18 in the cell, or 16.2 a nm²", "face": "Mo(321)", "about": "Part of a network of reactions for the thermal atomic layer deposition of Mo on itself. The slab was cut from the crystal at rev-vdW-DF2's lattice (a = 3.149 Å), and is 8.2 Å thick, with its lowest 45% of atoms held. It has narrow (110) terraces, between close-packed steps. In rev-vdW-DF2's tests of this slab with Cl, CO and an adatom, a finer k-mesh than the energies' moved an energy of adsorption by up to 0.02 eV (0.9%), a wider cell (where the site was the same) by 0.010 eV (0.5%), and more held layers by 0.007 eV (0.4%), where the percentages are of those energies' mean size.", "method": "Plane-wave PAW DFT in our DFT code. rev-vdW-DF2 made the structures and vibrations, from starts that learned potentials proposed, and r²SCAN+rVV10, optB88-vdW and RPBE are single points on those structures. optB88-vdW is close kin to rev-vdW-DF2, so their agreement shows little. RPBE has no dispersion, so it binds large fragments too weakly, to the slab and to each other. A star marks what is adsorbed. Energies are electronic, with no zero-point energy unless they say so. PET-MAD ran with D3 dispersion. The slab is Mo66, with its lowest 30 atoms held, in a cell of 1.11 nm² by 25 Å, with a dipole correction. Its k-mesh is 2×2 shifted for structures and 3×3 for energies, which are extrapolated from a Gaussian smearing of 0.2 eV. Each energy had a search for lower electronic states. rev-vdW-DF2's also tested for a magnet, and the other methods have spin only where it found one. In a bond or a structure the slab's atoms are marked (s) and the layer's (l), and z is from the slab's highest atom under the layer alone. Atoms count as bonded within 1.22 times the sum of their covalent radii plus 0.1 Å, and hollows of different stacking aren't told apart. Wavenumbers are with the slab held still, so by the reduced mass the stretch of a bond to one of its atoms is too low, by up to about half where that atom is much the lighter. The layer is held still too, so the stretch of a heavy atom's bond to one of its light atoms can be several times too low. The layer serves as the surface. Its atoms stay near their places in the lowest arrangement found in which all touch the slab, and none of the slab's moves by over about 1.8 Å. Each energy is taken against that layer alone. Whatever the equation names is added to the whole layer. Whether such a layer would form, or last at a process's temperature, isn't tested here. Each reactant and product is at its lowest found, in a cell of its own with the whole layer.", "the_layer_alone_in_rev-vdW-DF2": {"copies_by_their_bonds": {"B to 3 Mo": 10, "B to 4 Mo": 6, "B to 5 Mo": 2}, "contacts_of_bonding_length_between_copies": {"B–B": 26}, "it_rebuilds_the_face": "It moves atoms of the slab by up to about 1.2 Å."}, "search": "The learned potential PET-MAD began 18 scans and 40 guesses with the bonds half made, and refined the lowest. DFT tried 1 of its lowest paths, and a lower one may exist. Moves between sites are taken to be faster than the step.", "known_errors": ["Against 15 barriers of small molecules on Ru, Rh, Ir and NiAl, derived from measurements (three are those of functionals that match molecular beams, one of them RPBE), the mean absolute error was 0.41 eV (46% of the mean size) in rev-vdW-DF2, 0.50 (55%) in r²SCAN+rVV10, 0.35 (39%) in optB88-vdW and 0.16 (18%) in RPBE. On average rev-vdW-DF2 put the 7 from the gas 0.56 eV (77%) too low, the 5 splittings on the surface 0.29 eV (31%) too low and the 3 recombinations 0.28 eV (22%) too high. In rev-vdW-DF2, 29 differences between them of over 0.2 eV (0.87 on average) were 58% off, and 86% had the right sign. So rev-vdW-DF2 missed our pass mark (0.2 eV and 25%, with differences under 50% off and 85% right in sign). RPBE met it. Trends between faces are barely tested. No measured case had a halogen, a precursor or a large ligand, or was on Mo or a silicide.", "In all 26 whole reactions that were checked against tabulated enthalpies (of metal halides, carbonyls and RuO₄), all four methods put the way from the gaseous precursor to the film too far uphill, by a mean 1.6 to 1.9 eV a molecule (47% to 57% of the mean size). Their spread doesn't show this error, and how it's shared among the steps is unknown.", "That check is of clean faces. Among spectators only two values were checked, water's binding among O on Ru and CO's barrier to burning among O on Rh (with 0.44 of a layer, against the measured 0.5), and the mean absolute error was 0.18 eV (20% of the mean size) in rev-vdW-DF2, 0.33 (37%) in r²SCAN+rVV10, 0.18 (21%) in optB88-vdW and 0.27 (30%) in RPBE. These are too few for a pass.", "A lower arrangement may exist. A fragment that is no step's reactant has seldom had such a start.", "Of 161 random states and tops on covered faces, a search twice as long from another seed found one lower by over 0.1 eV for 29 (18%), by 1.12 eV at most, and only a higher one for 25. It found one for 1 of the 2 that had none.", "In 14 random cases with no spin in the narrower cells, VASP's r²SCAN+rVV10 gave the saddles' heights over their two ends within 0.008 eV of this program's on average (1.0% of their mean size), and 0.04 eV at worst."], "outcome": "The top is a saddle that was converged on DFT's forces, with a negative curvature along its mode. DFT relaxations from its two sides gave the structures before and after it. Those could stop at 0.05 eV/Å, so either may be a shelf and no true minimum.", "top_above_the_reactants_eV": {"covered": {"rev-vdW-DF2": 0.64, "r²SCAN+rVV10": 0.7, "optB88-vdW": 0.67, "RPBE": 0.57, "range": "0.13 eV, 20% of their mean size (0.06 eV without RPBE)"}, "clean": {"rev-vdW-DF2": 1.21, "r²SCAN+rVV10": 1.35, "optB88-vdW": 1.17, "RPBE": 1.02}}, "rise_of_the_top_from_the_clean_face_eV": {"rev-vdW-DF2": 2.42, "r²SCAN+rVV10": 3.06, "optB88-vdW": 2.44, "RPBE": 2.52, "range": "0.64 eV, 25% of their mean size (0.64 eV without RPBE)", "signs": "agree"}, "rates": {"about": "By transition-state theory, at kT/h over the highest in free energy of the top and the two sides, with no tunnelling, diffusion or count of equivalent paths. Where two fragments meet, a constant is per site, and is to be multiplied by both coverages. The adsorbate's atoms vibrate harmonically on a rigid slab, with imaginary modes and those under 50 cm⁻¹ raised to that, which understates the entropy of what is loosely bound. They leave out the layer's own vibrations and the entropy of its arrangements. The products apart have no energy here, so no rise to them is counted.", "°C": [200, 300, 400], "forward": {"rev-vdW-DF2_zero_point_change_to_the_top_eV": -0.04, "rev-vdW-DF2_prefactor_over_the_top_at_300_°C_per_s": "1.2e+13", "log10_rate_constant_per_s": {"rev-vdW-DF2": [6.6, 7.8, 8.6], "r²SCAN+rVV10": [5.9, 7.2, 8.1], "optB88-vdW": [6.3, 7.5, 8.4], "RPBE": [7.3, 8.4, 9.1], "range": [1.4, 1.2, 1.0], "range_without_RPBE": [0.7, 0.6, 0.5]}}}, "in_rev-vdW-DF2": {"apart": {"MoCl5*": "Mo to 4 B and 2 Mo; Cl to 2 Mo (×2); Cl to 1 Mo; Cl to 1 B", "B*": "B to 3 B and 2 Mo", "MoCl4*": "Mo to 2 B and 2 Mo; Cl to 1 Mo (×2); Cl to 1 B"}, "along_the_path": {"before": {"eV_against_the_top_on_the_structures_mesh": -0.17, "parting_Mo1–Cl2_Å": 2.59, "forming_Cl2–B7_Å": 3.03, "bonded": "Mo to 4 B and 1 Mo; Cl to 1 Mo (×2); Cl to 1 B; Cl to 2 Mo; B to 3 B and 3 Mo"}, "top": {"eV_against_the_top_on_the_structures_mesh": 0.0, "parting_Mo1–Cl2_Å": 2.95, "forming_Cl2–B7_Å": 2.33, "bonded": "Mo to 4 B and 1 Mo; Cl to 1 Mo (×3); Cl to 1 B; B to 3 B and 2 Mo"}, "after": {"eV_against_the_top_on_the_structures_mesh": -0.17, "parting_Mo1–Cl2_Å": 3.71, "forming_Cl2–B7_Å": 1.94, "bonded": "Mo to 4 B and 1 Mo; Cl to 1 Mo (×2); Cl to 1 B; Cl to 2 Mo; B to 3 B and 2 Mo"}}, "at_the_top": {"bonds_to_the_slab_Å": {"Mo1–B(l)": [2.23, 2.28, 2.33, 2.77], "Mo1–Mo(s)": [3.04], "Cl2–Mo(s)": [2.62], "Cl3–Mo(s)": [2.44], "Cl4–B(l)": [1.88], "Cl6–Mo(s)": [2.48], "B7–B(l)": [1.7, 1.72, 1.74], "B7–Mo(s)": [2.34, 2.59]}, "own_bonds_Å": {"Mo1–Cl2": 2.95, "Mo1–Cl3": 2.58, "Mo1–Cl4": 2.63, "Mo1–Cl5": 2.35, "Mo1–Cl6": 2.48, "Cl2–B7": 2.33}, "bader_charge_e": -1.15, "bader_charges_e": {"Mo1": 1.33, "Cl2": -0.5, "Cl3": -0.47, "Cl4": -0.57, "Cl5": -0.49, "Cl6": -0.51, "B7": 0.06}, "work_function_eV": {"the_layer_alone": 5.0, "with_it": 5.88}, "wavenumbers_cm-1": "129i 60 85 102 108 119 143 152 161 173 185 198 215 244 264 268 317 342 370 477 730", "structure_Å": "Mo1 0.00 0.00 1.69; Cl2 2.94 -0.20 1.86; Cl3 -2.44 0.05 2.52; Cl4 -0.42 -2.46 2.52; Cl5 0.40 0.29 3.98; Cl6 0.52 2.43 1.75; B7 3.86 -1.95 0.63; Mo(s) 0.69 0.38 -1.25; B(l) -1.34 0.73 0.00; B(l) -1.06 -0.99 -0.15; B(l) 0.70 -1.34 0.05; B(l) -0.52 -2.51 0.64; Mo(s) 3.82 0.69 -0.43; Mo(s) -3.49 -0.17 0.34; Mo(s) 1.76 2.69 -0.38; Mo(s) 4.65 -3.45 -1.33; Mo(s) 2.62 -1.55 -1.31; B(l) 4.86 -1.32 -0.65; B(l) 2.77 -3.20 0.28; B(l) 5.54 -2.32 0.63"}}, "notes": ["The equation's B* is a further atom on the whole layer, which is often bound more weakly than the layer's own, and its coverage isn't the layer's. Handing the same piece to the layer's own atoms is another step, the plain splitting."], "doubts": ["Some of these results are doubtful; see the notes after them."], "notes_on_the_results": {"doubts": ["On PET-MAD 23 of 112 starts of MoCl5* broke up, so it may split as it lands. Its state is only the lowest that stayed whole.", "In rev-vdW-DF2 2 of 6 starts of MoCl5* on the clean face didn't stay as they were. The lowest of those became MoCl* + 4 Cl*, 2.03 eV below the given state, which may be short-lived.", "On PET-MAD 99 of 112 starts of MoCl5* on the clean face broke up, so it may split as it lands. Its state is only the lowest that stayed whole.", "MoCl4* has a pose 0.40 eV lower in rev-vdW-DF2 that counts as broken, though its Mo–Cl distance is only 3.18 Å, so its energy depends on where a bond is taken to end.", "In rev-vdW-DF2 4 of 6 starts of MoCl4* didn't stay as they were. The lowest of those became MoCl3* + Cl*, 0.40 eV below the given state, which may be short-lived.", "On PET-MAD 13 of 112 starts of MoCl4* broke up, so it may split as it lands. Its state is only the lowest that stayed whole.", "In rev-vdW-DF2 1 of 5 starts of MoCl4* on the clean face didn't stay as they were. The lowest of those became MoCl2* + 2 Cl*, 1.58 eV below the given state, which may be short-lived.", "On PET-MAD 82 of 112 starts of MoCl4* on the clean face broke up, so it may split as it lands. Its state is only the lowest that stayed whole."]}, "run_times": ["a search for a fragment's layers with the learned potential PET-MAD (92 atoms): 2,033 s on 16 vCPUs (AMD EPYC).", "anneals by molecular dynamics, and relaxations with a learned potential, and not DFT (84 atoms): 122 s on one shared H100.", "relaxations with a learned potential, and not DFT (84 atoms): 2 s on one shared H100.", "rev-vdW-DF2 relaxation of a slab in our DFT code, 5 runs (84 atoms): 72 to 237 s each on 16 vCPUs (AMD EPYC, Intel Xeon).", "rev-vdW-DF2 single point on a slab in our DFT code, with a search for lower electronic states, 4 runs (84 to 91 atoms): 40 to 456 s each on 16 vCPUs (AMD EPYC, Intel Xeon).", "a search for a fragment's poses with the learned potential PET-MAD (90 atoms): 1,508 s on 16 vCPUs (Intel Xeon).", "a search for a step's saddles with the learned potential PET-MAD (91 atoms): 693 s on 16 vCPUs (AMD EPYC).", "rev-vdW-DF2 search for a saddle and its ends in our DFT code, with the learned potential PET-MAD choosing the steps (91 atoms): 1,857 s on 16 vCPUs (Intel Xeon).", "r²SCAN+rVV10 single point on a slab in our DFT code, with a search for lower electronic states, 2 runs (84 to 91 atoms): 192 to 194 s each on 16 vCPUs (AMD EPYC).", "optB88-vdW single point on a slab in our DFT code, with a search for lower electronic states, 2 runs (84 to 91 atoms): 66 to 105 s each on 16 vCPUs (AMD EPYC, Intel Xeon).", "RPBE single point on a slab in our DFT code, with a search for lower electronic states, 2 runs (84 to 91 atoms): 47 to 61 s each on 16 vCPUs (AMD EPYC, Intel Xeon).", "rev-vdW-DF2 force constants of an adsorbate by finite differences in our DFT code, 2 runs (91 atoms): 430 to 434 s each on 16 vCPUs (AMD EPYC, Intel Xeon)."]}